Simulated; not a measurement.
{"formula": "CuAlGeS4", "space_group": "I-4", "property": "dielectric response", "method": {"name": "r²SCAN perturbation theory, at 0 K", "program": "dft", "known_error": "In our tests against measurements, in r²SCAN, electronic permittivities over 5, in transition metals' compounds, were typically 16% too high (12 crystals), and static ones under 20 in those compounds were 13% off (10, mostly measured at room temperature)."}, "notes": ["Our six compounds of Cu had electronic permittivities 15 to 38% too high.", "The indices and the reflectance, at normal incidence, hold well below the gap and above the vibrations, and the polarisability is by Clausius and Mossotti's relation. A single permittivity is a mean over directions, and the single index and the reflectance follow from the mean electronic permittivity. The principal indices are listed lowest first, and the birefringence is their spread.", "Tensors have x along a and y in the plane of a and b, and a Born tensor is that of the atom at its site's listed position, with a row for each direction of the field.", "The listed frequencies are harmonic, at Γ and transverse, with each degenerate set given once. Stability away from Γ wasn't calculated.", "The static permittivity is for a cell that keeps its shape, so it leaves out any part from a piezoelectric strain.", "The remaining notes are on the crystal's structure and ground state.", "r²SCAN puts Cu's and Ag's filled d levels too high, so such a compound's gap is typically 0.6 to 1.1 eV too narrow, and can close."], "caution": "Some of these results are doubtful; see the notes after them.", "values": {"static_permittivity": 8.76, "electronic_permittivity": 6.53, "ionic_permittivity": 2.23, "refractive_index": 2.56, "principal_refractive_indices": [2.491, 2.587, 2.587], "birefringence": 0.096, "reflectance_below_the_gap": 0.191, "electronic_polarisability_Å3_per_formula_unit": 21.8, "static_permittivity_tensor": [[8.55, 0, 0], [0, 8.55, 0], [0, 0, 9.2]], "electronic_permittivity_tensor": [[6.69, 0, 0], [0, 6.69, 0], [0, 0, 6.21]], "born_charges_e": [{"site": "Cu", "mean": 0.54, "tensor": [[0.6, 0.04, 0], [-0.04, 0.6, 0], [0, 0, 0.44]]}, {"site": "Al", "mean": 2.7, "tensor": [[2.37, -0.51, 0], [0.51, 2.37, 0], [0, 0, 3.35]]}, {"site": "Ge", "mean": 2.95, "tensor": [[3.09, 0.4, 0], [-0.4, 3.09, 0], [0, 0, 2.68]]}, {"site": "S", "mean": -1.55, "tensor": [[-1.79, -0.17, -0.8], [-0.2, -1.24, -0.06], [-0.65, 0.22, -1.62]]}], "infrared_active_frequencies_cm-1": [103, 106, 164, 214, 235, 246, 368, 384, 413, 444], "permittivity_that_each_adds": [0.06, 0.1, 0.1, 0.32, 0.12, 0.06, 0.56, 0.11, 0.41, 0.39], "other_optical_frequencies_cm-1": [230, 315, 371], "highest_polar_longitudinal_frequency_cm-1": 468}, "structure": {"cell": {"a": 5.255, "c": 10.185}, "sites": [["Cu", "2a", 0, 0, 0], ["Al", "2c", 0, 0.5, 0.25], ["Ge", "2b", 0, 0, 0.5], ["S", "8g", 0.2391, 0.2496, 0.6287]], "relaxed_in": "r²SCAN", "starting_structure": "a guess, made by putting other elements into another crystal's structure, and relaxing or resizing it with learned potentials"}, "ground_state": {"method": "r²SCAN", "program": "dft", "energy_above_hull_meV_per_atom": 3, "magnetic_order": "none"}, "notes_on_the_results": {"notes": ["The k-mesh may be coarse for the vibrations. It wasn't refined further, since a small error in their forces would change the static permittivity by under 4%.", "Of the 2.23 that the ions add to the mean permittivity, 0.56 comes from the vibration at 368 cm⁻¹ (kinetic energy 69% S and 30% Ge), 0.41 from that at 413 cm⁻¹ (54% Al and 46% S) and 0.39 from that at 444 cm⁻¹ (59% Al and 40% S). The lowest vibration that adds 0.1 or more is at 106 cm⁻¹ (63% Cu, 25% Ge and 10% S), and adds 0.10. The polar vibrations' mean frequency, weighted by what each adds and taken over inverse squares, is 259 cm⁻¹. That leaves out those under 106 cm⁻¹, which together add only 0.06.", "The lowest optical vibration's kinetic energy is 54% Cu and 35% S, and the highest one's 59% Al and 40% S."]}, "run_times": {"this_property": ["r²SCAN DFPT Γ-point phonons, permittivity and Born charges with their ground state (7 atoms, 5×5×5 k-mesh, 7×7×7 k-mesh for the density and further k-points of its own for the field's response): 27 s on 16 vCPUs (AMD EPYC)."]}}